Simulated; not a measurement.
{"formula": "FeHPO4", "space_group": "Pnma", "property": "Bader charges", "method": {"name": "r²SCAN+U (U = 2.5 eV on Fe), with Bader's analysis of the density", "program": "our DFT code", "known_error": "In our tests on over 100 crystals, our DFT code's and VASP's mean charges of an element differed by 0.01 e in the median, and by about 0.3 e at most, in perchlorates, where our DFT code's match a calculation with all the electrons."}, "notes": ["A Bader charge is not an oxidation state: in a salt it's usually smaller, and in an alloy it also counts how the atoms share the space.", "Our own script averages the atoms' charges, and gives any maximum of the density on a bond between two like atoms of a non-metal or metalloid to those atoms.", "The remaining notes are on the crystal's structure and ground state.", "In our tests on oxides, the gap in r²SCAN with a U missed measured ones by 0.5 eV on average, and was about as often too wide as too narrow.", "r²SCAN+U can choose the wrong magnetic order, or give one to a crystal that really has none."], "structure": {"cell": {"a": 9.463, "b": 6.039, "c": 5.101}, "sites": [["Fe", "4c", 0.2015, 0.25, 0.3092], ["H", "4a", 0, 0, 0], ["P", "4c", 0.4396, 0.25, 0.8158], ["O", "4c", 0.098, 0.25, 0.6376], ["O", "4c", 0.3541, 0.25, 0.0633], ["O", "8d", 0.0981, 0.5421, 0.1433]], "relaxed_in": "r²SCAN+U (U = 2.5 eV on Fe)", "starting_structure": "a calculated one from the Open Quantum Materials Database"}, "values": {"mean_charges_e": {"Fe": 1.54, "H": 0.66, "P": 3.88, "O": -1.52}, "mean_basin_volumes_Å3": {"Fe": 11.4, "H": 1.1, "P": 2.7, "O": 14.4}}, "ground_state": {"method": "r²SCAN+U", "program": "our DFT code", "energy_above_hull_meV_per_atom": 57, "magnetic_order": "antiferromagnetic"}, "run_times": {"this_property": ["Our DFT code, r²SCAN+U single point with Bader charges (28 atoms, 120 k-points, spin-polarised): 49 s on 16 vCPUs (AMD EPYC)."]}}